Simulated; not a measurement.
{"formula": "K2ICl", "space_group": "R-3m", "property": "electric field gradients and quadrupole couplings", "method": {"name": "r²SCAN+rVV10", "program": "dft", "known_error": "In our tests on 74 crystals, 83 quadrupole couplings of various elements lay typically 10% from the measured ones, and within 25% four times in five, though small ones can be far off."}, "notes": ["The gradients are for atoms at rest. Vzz is the tensor's principal value of largest size. A coupling is the size of eQVzz/h, for the isotope's tabulated quadrupole moment Q (Stone, IAEA, INDC(NDS)-0833, 2021).", "Spin–orbit coupling is left out, which can move the gradients at and beside I. In our tests it moved some heavy elements' by next to nothing, and Bi's in Bi₂Se₃ by over half.", "The remaining notes are on the crystal's structure and ground state.", "The gap of a halide in r²SCAN+rVV10 is typically 25 to 35% too narrow, by our tests.", "With spin–orbit coupling a gap in r²SCAN+rVV10 is usually too narrow, so it needn't be nearer the real one than the gap without."], "structure": {"cell": {"a": 4.67, "c": 23.009}, "sites": [["K", "6c", 0, 0, 0.2398], ["I", "3a", 0, 0, 0], ["Cl", "3b", 0, 0, 0.5]], "relaxed_in": "r²SCAN+rVV10", "starting_structure": "a calculated one from the Alexandria database"}, "values": {"sites": {"K": {"Vzz_1e21_V_per_m2": 0.122, "asymmetry": 0.0, "isotope": "39K", "quadrupole_coupling_size_MHz": 0.178, "highest_NQR_line_MHz": 0.089}, "I": {"Vzz_1e21_V_per_m2": 5.7, "asymmetry": 0.0, "isotope": "127I", "quadrupole_coupling_size_MHz": 94.8, "highest_NQR_line_MHz": 28.4}, "Cl": {"Vzz_1e21_V_per_m2": -1.22, "asymmetry": 0.0, "Vzz_axis": "along c", "isotope": "35Cl", "quadrupole_coupling_size_MHz": 2.41, "highest_NQR_line_MHz": 1.21}}}, "ground_state": {"method": "r²SCAN+rVV10", "program": "dft", "energy_above_hull_meV_per_atom": 18, "magnetic_order": "none"}, "notes_on_the_results": {"notes": ["By Löwdin's projections, Cl's p orbital along the axis of Vzz holds 1.94 electrons, and the two across it 1.93 each on average. These counts move charge from anions to cations, so they compare only between sites with like neighbours, and to about 0.03 electron. In our tests an imbalance of under 0.2 electron followed the gradient poorly."]}, "run_times": {"this_property": ["r²SCAN+rVV10 single point with electric field gradients (4 atoms, 256 k-points): 9 s on 4 vCPUs (Intel Xeon).", "r²SCAN+rVV10 single point (4 atoms, 256 k-points): 12 s on 4 vCPUs (Intel Xeon).", "Together these used 84 vCPU-seconds."]}}